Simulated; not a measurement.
{"formula": "YbSe", "space_group": "Fm-3m", "property": "the elastic constants, and the bulk, shear and Young's moduli", "method": {"name": "small strains, starting from the crystal as relaxed in revTPSS", "program": "VASP 6.6.1", "run_in": "revTPSS", "as_run": ["VASP strained the relaxed crystal, in revTPSS."], "in_general": "The cell is strained slightly along each independent direction, its atoms are relaxed, and the elastic constants are read from the stresses, in the ground state's own method and magnetic order. The moduli are Hill's means for a dense polycrystal at 0 K. They say how a perfect crystal gives at first, and nothing of when it yields or breaks. Our DFT code, VASP or ABINIT gives the forces and stresses, and our own scripts fit the constants to them. Outside our DFT code they also relax the atoms, and they correct VASP's stress for its cutoff."}, "notes": ["VASP strained the relaxed crystal, in revTPSS."], "structure": {"cell": {"a": 5.757}, "sites": [["Yb", "4a", 0, 0, 0], ["Se", "4b", 0.5, 0.5, 0.5]], "relaxed_in": "revTPSS", "starting_structure": "a measured one from the Crystallography Open Database"}, "values": {"bulk_modulus_in_GPa": 60, "shear_modulus_in_GPa": 44, "Young's_modulus_in_GPa": 106}, "notes_on_the_results": {"notes": ["Elastic constants in GPa (atoms relaxed under strains of about 2%): C₁₁ = 162, C₁₂ = 8.3, C₄₄ = 29.9.", "A polycrystal, by Hill's mean: bulk modulus 59.5 GPa, shear modulus 44.1 GPa, Young's modulus 106 GPa, Poisson's ratio 0.20."]}, "run_times": {"this_calculation": ["The learned potential PET-OMat, finite-difference Hessian to precondition DFT's relaxation, 2 runs (2 atoms): 1 s each on 4 vCPUs (AMD EPYC).", "VASP, revTPSS relaxation in a fixed cell for the elastic constants, 2 runs (2 atoms, 20×20×20 k-mesh, 1 step): 11 to 12 min each on 16 vCPUs (AMD EPYC).", "Together these used 6.1 vCPU-hours."]}}